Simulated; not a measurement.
{"formula": "Cr2FeRh9", "space_group": "P4/mmm", "property": "plasma frequency and Fermi velocity", "method": {"name": "r²SCAN", "program": "The DFT code and BoltzTraP2 26.3.1", "known_error": "In our tests on 28 metals, its plasma frequencies missed the measured ones by 13% in the median and were mostly too high, most of all in the magnets Fe and FeSn, at 1.7 and 2.6 times the measured."}, "notes": ["BoltzTraP2 interpolated the bands from 2052 irreducible k-points. The sums over the Fermi surface are at 300 K, without spin–orbit coupling. The plasma frequency is Drude's, unscreened. All electrons are taken to have one mean free path λ, which isn't calculated. Correlations that make electrons heavier are left out.", "These are the figures of the magnetic order that is given, and can change much with that order.", "The remaining notes are on the crystal's structure and ground state.", "r²SCAN puts the magnetic metals Cr, Fe and Co too low in energy beside many of their compounds, so one that has been made can seem unstable, most of all where that element is among its competing phases.", "r²SCAN can give a metal moments that are too large, or that the real one lacks, and can choose the wrong order."], "values": {"plasma_frequency_eV": 5.42, "rms_fermi_velocity_1e5_m_per_s": 4.23, "resistivity_times_mean_free_path_1e-16_ohm_m2": 7.75, "lowest_plasma_frequency_eV": 4.56, "highest_plasma_frequency_eV": 5.8, "resistivity_times_mean_free_path_along_best_axis_1e-16_ohm_m2": 6.86, "resistivity_times_mean_free_path_along_worst_axis_1e-16_ohm_m2": 10.4, "spin_polarisation_of_current_percent": 1}, "structure": {"cell": {"a": 3.782, "c": 11.356}, "sites": [["Cr", "2g", 0, 0, 0.3339], ["Fe", "1a", 0, 0, 0], ["Rh", "1c", 0.5, 0.5, 0], ["Rh", "2e", 0, 0.5, 0.5], ["Rh", "2h", 0.5, 0.5, 0.3331], ["Rh", "4i", 0, 0.5, 0.1663]], "relaxed_in": "r²SCAN", "starting_structure": "a calculated one from the Alexandria database"}, "ground_state": {"method": "r²SCAN", "program": "dft", "energy_above_hull_meV_per_atom": 8, "magnetic_order": "ferrimagnetic"}, "notes_on_the_results": {"notes": ["The plasma frequency is 5.80 eV in the ab plane and 4.56 along c, with a root mean square of 5.42.", "The resistivity times λ is 6.86 × 10⁻¹⁶ Ω m² in the ab plane and 10.4 along c, with a harmonic mean of 7.75.", "The mean plasma frequency is 3.86 eV for the majority spin and 3.80 eV for the minority spin, which add in squares. In these sums the two spins have 0.30 and 0.55 states per eV and atom, with root-mean-square velocities of 5.08 and 3.69 × 10⁵ m/s. With one relaxation time, the current's spin polarisation is 1%, in favour of the majority spin."]}, "run_times": {"this_property": ["r²SCAN single point with band energies, 16 runs (12 atoms, 486 k-points, spin-polarised): from 17 s (bands at 56 k-points) to 62 s (bands at 320 k-points) on 16 vCPUs (AMD EPYC), summing to 11 min.", "BoltzTraP2, band interpolation and Boltzmann transport, 5 runs (12 atoms, 32 bands): from 6 s (56 irreducible k-points) to 48 s (2,052 irreducible k-points) on 4 vCPUs (Intel Xeon), summing to 86 s.", "Together these used 2.9 vCPU-hours."]}}